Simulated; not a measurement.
{"formula": "LiScGe2O6", "space_group": "P2_1/c", "property": "orbital make-up of the electronic states", "method": {"name": "r²SCAN, with Löwdin's projections of the states", "program": "our DFT code", "known_error": "In our tests on 61 crystals, our DFT code and VASP agreed within 0.05 eV on a centre and 1 point on a share nine times in ten, but another choice of orbitals often changes a share by 10 to 60% of itself, and typically moves a centre by 0.1 eV, or by 0.3 for an early metal's d and 0.7 for a metal's p."}, "notes": ["Our DFT code projects the states on free atoms' orbitals, made orthogonal by Löwdin's method, and our own script averages over energy, so counts and shares are approximate.", "A shell's centre is the mean energy of the middle 80% of its filled states, over all its element's atoms, and its marks are the means around their 10% and 90% points. Its count includes its share of the bonds, so a formally empty shell has one too.", "What a shell has below the lowest energy that is counted, as in the 2s bands of N, O and F, is left out, so its count can be short.", "Energies are from the valence-band top, and states are counted down to −12 eV, or −17 for Ge 4s. A shell may have gaps between its marks, so its centre is a mean and needn't be a level. Weight in a distant band can pull a mark far out, and the centre too.", "The shares of the highest filled and the lowest empty state are means over any states that are degenerate with them. Those within 0.3 eV can differ, since a flatter band nearby can outweigh that state.", "The d shell of Sc is wide enough to take in part of the neighbours' states, so its weight in the filled states can be too high.", "The remaining notes are on the crystal's structure and ground state.", "The gap in r²SCAN is typically 20 to 30% too narrow, by our tests."], "caution": "Some of these results are doubtful; see the notes after them.", "structure": {"cell": {"a": 9.695, "b": 9.108, "c": 5.457, "beta": 102.73}, "sites": [["Li", "4e", 0.2467, 0.0037, 0.4675], ["Sc", "4e", 0.2486, 0.647, 0.4673], ["Ge", "4e", 0.0544, 0.1635, 0.8099], ["Ge", "4e", 0.4498, 0.1613, 0.249], ["O", "4e", 0.1089, 0.1898, 0.1397], ["O", "4e", 0.1336, 0.0052, 0.7383], ["O", "4e", 0.1319, 0.6675, 0.7531], ["O", "4e", 0.365, 0.6699, 0.1847], ["O", "4e", 0.3798, 0.2125, 0.509], ["O", "4e", 0.381, 0.5121, 0.6906]], "relaxed_in": "r²SCAN", "starting_structure": "a calculated one from the Materials Project"}, "values": {"filled_shells": {"Sc 3d": {"electrons_per_atom": 1.2, "centre_eV": -2.42, "lower_mark_eV": -4.7, "upper_mark_eV": -0.8}, "Ge 4s": {"electrons_per_atom": 0.5, "centre_eV": -6.93, "lower_mark_eV": -8.4, "upper_mark_eV": -5.0}, "Ge 4p": {"electrons_per_atom": 1.0, "centre_eV": -3.77, "lower_mark_eV": -5.4, "upper_mark_eV": -1.9}, "O 2p": {"electrons_per_atom": 5.0, "centre_eV": -2.01, "lower_mark_eV": -5.1, "upper_mark_eV": -0.4}}, "shares_within_0.3_eV_of_the_valence_band_top_percent": {"O 2p": 97, "Sc 3d": 1, "Ge 4p": 1, "the rest": 2}, "shares_within_0.3_eV_of_the_conduction_band_bottom_percent": {"Ge 4s": 30, "O 2p": 14, "Sc 3d": 6, "Ge 4p": 2, "the rest": 48}, "shares_of_the_highest_filled_state_percent": {"O 2p": 98, "the rest": 1}, "shares_of_the_lowest_empty_state_percent": {"Ge 4s": 29, "O 2p": 12, "Sc 3d": 4, "Ge 4p": 1, "the rest": 54}}, "ground_state": {"method": "r²SCAN", "program": "our DFT code", "energy_above_hull_meV_per_atom": 1, "magnetic_order": "none"}, "notes_on_the_results": {"notes": ["The rest of the states lies in shells that aren't named, such as most elements' outer s, or in no orbital, as between the atoms. At the conduction-band bottom it is so large that the named shells are a poor description. Most metals' empty p shells aren't projected on, so their neighbours' counts and shares take in part of that weight."]}, "run_times": {"this_property": ["Our DFT code, r²SCAN single point with density of states (40 atoms, 45 k-points, 396-point k-mesh for the density of states): 90 s on 16 vCPUs (AMD EPYC)."]}}